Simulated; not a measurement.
{"series": "Pb adatoms on metals' fcc (110) faces", "what_changes": "the substrate's metal", "about": "These values are gathered from the members' own records, and the series may have further members that aren't given here. A pair of members is compared in the methods that have both. The methods disagree on it if two put it in opposite orders, each by more than any stated margin, and it's otherwise too close to tell if one is within that margin. Signs are counted likewise. A percentage is null where the mean size is within the margin. Agreement between methods doesn't show that they're right.", "quantities": [{"quantity": "barrier for hopping, in the easiest direction, in eV", "methods_and_checks": ["Plane-wave PAW in the DFT code. Sites and paths were searched on a learned potential that was corrected to each member's first method, and were converged in every semilocal one, while any hybrid's values are single points. A barrier for hopping is the highest saddle on the lowest route that was found from the adatom's lowest site to a copy of it, less that site's energy. On flat faces, mostly of metals, r²SCAN+rVV10's barriers have a median error of 26% against 87 measurements, which misses our mark of 20%."], "members": [{"member": "Al(110)", "r²SCAN+rVV10": 0.611, "PBEsol": 0.569, "RPBE": 0.527}, {"member": "Cu(110)", "r²SCAN+rVV10": 0.211, "PBEsol": 0.212, "RPBE": 0.175}, {"member": "Rh(110)", "note": "Its own record lists a doubt.", "PBEsol": 0.37, "r²SCAN+rVV10": 0.314, "RPBE": 0.289}, {"member": "Ag(110)", "r²SCAN+rVV10": 0.24, "PBEsol": 0.262, "RPBE": 0.193}, {"member": "Ir(110)", "note": "Its own record lists a doubt.", "PBEsol": 0.375, "r²SCAN+rVV10": 0.352, "RPBE": 0.288}], "agreement": {"margin": 0.02, "all methods": {"on_each_member's_sign": {"agree": 5, "disagree": 0}, "on_each_pair's_order": {"agree": 8, "disagree": 0, "too_close_to_tell": 2}}, "PBEsol against r²SCAN+rVV10": {"on_each_member's_sign": {"agree": 5, "disagree": 0}, "on_each_pair's_order": {"agree": 9, "disagree": 0, "too_close_to_tell": 1}, "mean_difference": 0.012, "mean_absolute_difference_as_percent_of_the_mean_size": 8.3, "mean_absolute_difference_in_changes_between_members_as_percent_of_their_mean_size": 23.9}, "RPBE against r²SCAN+rVV10": {"on_each_member's_sign": {"agree": 5, "disagree": 0}, "on_each_pair's_order": {"agree": 8, "disagree": 0, "too_close_to_tell": 2}, "mean_difference": -0.0512, "mean_absolute_difference_as_percent_of_the_mean_size": 14.8, "mean_absolute_difference_in_changes_between_members_as_percent_of_their_mean_size": 16.0}}}, {"quantity": "barrier for hopping, in any other direction, in eV", "methods_and_checks": ["Plane-wave PAW in the DFT code. Sites and paths were searched on a learned potential that was corrected to each member's first method, and were converged in every semilocal one, while any hybrid's values are single points. A barrier for hopping is the highest saddle on the lowest route that was found from the adatom's lowest site to a copy of it, less that site's energy. On flat faces, mostly of metals, r²SCAN+rVV10's barriers have a median error of 26% against 87 measurements, which misses our mark of 20%."], "members": [{"member": "Al(110)", "r²SCAN+rVV10": 0.814, "PBEsol": 0.841, "RPBE": 0.672}, {"member": "Cu(110)", "r²SCAN+rVV10": 1.072, "PBEsol": 1.082, "RPBE": 0.891}, {"member": "Rh(110)", "note": "Its own record lists a doubt.", "PBEsol": 1.158, "r²SCAN+rVV10": 1.099, "RPBE": 0.904}, {"member": "Ag(110)", "r²SCAN+rVV10": 1.104, "PBEsol": 1.122, "RPBE": 0.897}, {"member": "Ir(110)", "note": "Its own record lists a doubt.", "PBEsol": 1.145, "r²SCAN+rVV10": 1.075, "RPBE": 0.884}], "agreement": {"margin": 0.02, "all methods": {"on_each_member's_sign": {"agree": 5, "disagree": 0}, "on_each_pair's_order": {"agree": 4, "disagree": 1, "too_close_to_tell": 5}}, "PBEsol against r²SCAN+rVV10": {"on_each_member's_sign": {"agree": 5, "disagree": 0}, "on_each_pair's_order": {"agree": 6, "disagree": 1, "too_close_to_tell": 3}, "mean_difference": 0.0368, "mean_absolute_difference_as_percent_of_the_mean_size": 3.6, "mean_absolute_difference_in_changes_between_members_as_percent_of_their_mean_size": 26.5}, "RPBE against r²SCAN+rVV10": {"on_each_member's_sign": {"agree": 5, "disagree": 0}, "on_each_pair's_order": {"agree": 4, "disagree": 0, "too_close_to_tell": 6}, "mean_difference": -0.183, "mean_absolute_difference_as_percent_of_the_mean_size": 17.7, "mean_absolute_difference_in_changes_between_members_as_percent_of_their_mean_size": 23.7}}}, {"quantity": "barrier for exchange with a surface atom, in eV", "methods_and_checks": ["Plane-wave PAW in the DFT code. Sites and paths were searched on a learned potential that was corrected to each member's first method, and were converged in every semilocal one, while any hybrid's values are single points. In an exchange the adatom takes a surface atom's place, and that atom becomes the adatom. On flat faces, mostly of metals, r²SCAN+rVV10's barriers have a median error of 26% against 87 measurements, which misses our mark of 20%."], "members": [{"member": "Al(110)", "r²SCAN+rVV10": 0.728, "PBEsol": 0.678, "RPBE": 0.646}, {"member": "Cu(110)", "r²SCAN+rVV10": 0.429, "PBEsol": 0.426, "RPBE": 0.363}, {"member": "Rh(110)", "note": "Its own record lists a doubt.", "PBEsol": 1.046, "r²SCAN+rVV10": 0.922, "RPBE": 0.902}, {"member": "Ag(110)", "r²SCAN+rVV10": 0.297, "PBEsol": 0.334, "RPBE": 0.234}, {"member": "Ir(110)", "note": "Its own record lists a doubt.", "PBEsol": 1.494, "r²SCAN+rVV10": 1.389, "RPBE": 1.317}], "agreement": {"margin": 0.02, "all methods": {"on_each_member's_sign": {"agree": 5, "disagree": 0}, "on_each_pair's_order": {"agree": 10, "disagree": 0}}, "PBEsol against r²SCAN+rVV10": {"on_each_member's_sign": {"agree": 5, "disagree": 0}, "on_each_pair's_order": {"agree": 10, "disagree": 0}, "mean_difference": 0.0426, "mean_absolute_difference_as_percent_of_the_mean_size": 8.5, "mean_absolute_difference_in_changes_between_members_as_percent_of_their_mean_size": 17.0}, "RPBE against r²SCAN+rVV10": {"on_each_member's_sign": {"agree": 5, "disagree": 0}, "on_each_pair's_order": {"agree": 10, "disagree": 0}, "mean_difference": -0.0606, "mean_absolute_difference_as_percent_of_the_mean_size": 8.0, "mean_absolute_difference_in_changes_between_members_as_percent_of_their_mean_size": 5.0}}}, {"quantity": "adsorption energy, in eV", "methods_and_checks": ["Plane-wave PAW in the DFT code. Sites and paths were searched on a learned potential that was corrected to each member's first method, and were converged in every semilocal one, while any hybrid's values are single points. An adsorption energy is from the clean slab and the free atom, and is negative where the atom binds. Against 26 measured adsorption energies of metal atoms, nearly all on metals, r²SCAN+rVV10's median error is 26% (0.53 eV; always guessing the measured median gives 15%), and it binds too strongly in 21. That misses our mark of 10%."], "members": [{"member": "Al(110)", "r²SCAN+rVV10": -3.755, "PBEsol": -4.006, "RPBE": -3.229}, {"member": "Cu(110)", "r²SCAN+rVV10": -3.993, "PBEsol": -4.146, "RPBE": -3.15}, {"member": "Rh(110)", "note": "Its own record lists a doubt.", "PBEsol": -5.267, "r²SCAN+rVV10": -5.003, "RPBE": -4.175}, {"member": "Ag(110)", "r²SCAN+rVV10": -3.536, "PBEsol": -3.757, "RPBE": -2.708}, {"member": "Ir(110)", "note": "Its own record lists a doubt.", "PBEsol": -5.489, "r²SCAN+rVV10": -5.345, "RPBE": -4.409}], "agreement": {"margin": 0.02, "all methods": {"on_each_member's_sign": {"agree": 5, "disagree": 0}, "on_each_pair's_order": {"agree": 9, "disagree": 1}}, "PBEsol against r²SCAN+rVV10": {"on_each_member's_sign": {"agree": 5, "disagree": 0}, "on_each_pair's_order": {"agree": 10, "disagree": 0}, "mean_difference": -0.207, "mean_absolute_difference_as_percent_of_the_mean_size": 4.8, "mean_absolute_difference_in_changes_between_members_as_percent_of_their_mean_size": 6.9}, "RPBE against r²SCAN+rVV10": {"on_each_member's_sign": {"agree": 5, "disagree": 0}, "on_each_pair's_order": {"agree": 9, "disagree": 1}, "mean_difference": 0.792, "mean_absolute_difference_as_percent_of_the_mean_size": 18.3, "mean_absolute_difference_in_changes_between_members_as_percent_of_their_mean_size": 17.2}}}]}